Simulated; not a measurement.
{"property": "adsorption energy", "adsorbate": "NH2", "adsorbate_name": "amino radical", "adsorbate_formula": "H2N", "surface": "W(110), with half a layer of O in threefold hollows (2×1)", "series": ["Adsorption of NHx on W(110), with half a layer of O in threefold hollows (2×1), changing the number of H", "Adsorption of the radicals CH3, NH2, OH and F on W(110), with half a layer of O in threefold hollows (2×1), changing the element", "Adsorption of NH2 on metals with adsorbed O, changing the metal, with its usual cover of O"], "definition": "The energy of the slab with one adsorbate, less those of the relaxed clean slab and the free adsorbate, so that a negative one means binding. It has no zero-point, thermal or spin–orbit term.", "method": "Plane-wave PAW DFT, with a dipole correction and Gaussian smearing of 0.2 eV, extrapolated to none. r²SCAN+rVV10 relaxed the slabs at a cutoff of 570 eV with a Γ-centred 3×3 mesh. rev-vdW-DF2, vdW-DF2 and RPBE each relaxed the lowest structure and its references again, with no search of its own (so a looser form may be lower in it) and with the slab scaled to its own lattice, at 510 eV (570 for vdW-DF2). The free adsorbate is in a box, at Γ with 0.01 eV of smearing. The DFT code's cutoffs are the middle of a smooth edge, and its single points have its search for lower electronic states. The slab's runs have no spin, and that with the adsorbate was tested for a magnetic state.", "slab": "The slab was cut from the bulk crystal, with 4 atomic layers. The lowest 2 are held at the bulk's places. Its cell has 64 W and 8 O, and one adsorbate on one side, which is 0.88 per nm².", "search": "The learned potential PET-MAD with D3 and another learned potential proposed poses from 208 starts and 24 further moves. DFT took a few steps in 10 trials, and went on to relax 2. The search was for the whole molecule, and didn't look for its reactions, whose products may lie much lower. Starts were put in contact, so a barrier may lie between the gas and a structure here.", "known_errors": "This sort of face wasn't checked against measurements. On others r²SCAN+rVV10 mostly bound small adsorbates too strongly, with mean errors of 23% for atoms, radicals and CO on bare metals, 31% for other molecules there and 41% on bare conducting compounds. Against the RPA on its own structures, on Cu, Ru, Mo and TiN, r²SCAN+rVV10 bound molecules more strongly by 0.42 eV on average (44%, in 38 cases), and atoms and radicals by 0.45 eV (12%, in 17). rev-vdW-DF2 did so by 21% and 13%. In 70 random cases, two searches that were at least as thorough as this one differed by over 0.05 eV in five (by up to 1.2 eV, or about 50%), and in a sixth only one of them found a minimum with the molecule whole. So a lower structure is missed in a few per cent or more. In 25 cases, 1.3 to 2 times the area moved the energy by 0.02 eV on average (1%), and 0.19 at most. On ten metallic faces two more held layers moved CO's and O's energies by 0.06 eV on average (2%), and by 0.13 at most.", "adsorption_energy_eV": {"r²SCAN+rVV10": -3.69, "rev-vdW-DF2": -3.73, "vdW-DF2": -3.12, "RPBE": -3.07}, "agreement": "The 4 functionals agree on the sign. They span 0.66 eV, or 18% of r²SCAN+rVV10's value.", "in_r²SCAN+rVV10": {"geometry": {"about": "A bond here is a distance within 0.4 Å of the sum of two covalent radii, or 0.3 Å with H.", "binding": "Its N is bonded to 2 W of the surface.", "bonds_to_the_surface": {"adsorbate N (which had bonds to 2 H) to surface W (which had 1 O among its neighbours)": {"ang": [2.12], "bond_index_ICOBI": [0.54]}, "adsorbate N (which had bonds to 2 H) to surface W (which had 2 O among its neighbours)": {"ang": [2.16], "bond_index_ICOBI": [0.49]}}, "height_of_its_lowest_N_over_the_outermost_O_ang": 0.59, "its_most_changed_bonds_free_and_adsorbed_ang": {"N–H": [[1.026, 1.016], [1.026, 1.018]]}, "angles_free_and_adsorbed_deg": {"at its bonded N": [[102.8], [107.7]]}, "largest_move_in_the_slab_but_for_H_ang": {"W": 0.13}, "shortest_distance_to_its_periodic_images_ang": 9.4}, "parts_of_the_energy_eV": {"straining_the_slab": 0.2, "straining_the_adsorbate": 0.02, "joining_the_two_in_those_shapes": -3.91}, "rVV10's_term_within_the_whole_eV": -0.19, "bader_charges_e": {"net_on_the_adsorbate's_atoms": -0.47, "at_its_closest_bonds_before_and_after": {"surface W (which had 1 O among its neighbours)": [0.38, 0.73], "adsorbate N (which had bonds to 2 H)": [-0.67, -1.24], "surface W (which had 2 O among its neighbours)": [0.65, 0.91]}}, "dipole_of_the_free_adsorbate_debye": 1.77, "work_function_clean_and_covered_eV": [5.13, 4.8], "d_band_centre_of_the_clean_site_from_the_fermi_level_eV": {"W": -0.18}, "moments_muB": {"free_adsorbate": 1.0, "clean_slab": 0.0, "slab_with_the_adsorbate": 0.0, "of_which_on_the_adsorbate_by_hirshfeld": 0.0}, "vibrations": {"about": "Harmonic and unscaled. The slab is fixed. Modes against the surface are rough, and those under 100 cm⁻¹ aren't listed.", "free_per_cm": [3455, 3361, 1531], "adsorbed_per_cm": [3501, 3413, 1569, 769, 717, 678, 537, 373, 219], "change_of_zero_point_energy_on_adsorption_eV": 0.21}, "other_relaxed_structures": [{"binding": "Its N is bonded to 2 W of the surface.", "closest_bonds": ["adsorbate N (which had bonds to 2 H) to surface W (which had 1 O among its neighbours), 2.17 Å", "adsorbate N (which had bonds to 2 H) to surface W (which had 1 O among its neighbours), 2.17 Å"], "energy_from_the_same_zero_eV": -3.66}], "structure": {"about": "In Å, from the slab's nearest atom, with z along the outward normal.", "cell_ang": [[10.951, 0.0, 0.0], [-3.65, 10.325, 0.0], [0.0, 0.0, 25.0]], "adsorbate": ["N -1.29 0.17 1.68", "H -1.30 -0.63 2.31", "H -1.35 1.01 2.24"], "nearest_atoms_of_the_slab": ["W 0.00 0.00 0.00", "W -2.63 -0.04 0.00", "O -3.14 -1.77 1.10", "O 1.49 0.92 1.12", "O -4.08 0.91 1.10", "W -0.91 2.69 -0.15", "W -1.74 -2.65 -0.08", "O 0.52 3.47 1.07", "W -3.55 2.54 -0.07", "W 0.90 -2.51 -0.12"]}}, "as_the_other_functionals_relaxed_it": {"rev-vdW-DF2": {"lattice_longer_by_percent": 0.3, "bond_from_its_N_to_W_ang": 2.13}, "vdW-DF2": {"lattice_longer_by_percent": 2.7, "bond_from_its_N_to_W_ang": 2.18}, "RPBE": {"lattice_longer_by_percent": 1.1, "bond_from_its_N_to_W_ang": 2.15}}, "orbital_levels_from_the_vacuum_eV": {"about": "An empty level within 1.2 eV of the vacuum is left out.", "r²SCAN+rVV10": {"free_adsorbate": {"highest_filled": -7.51, "lowest_empty": -3.56}}}, "runs_below": "They are those on the slab with its adsorbate, and any that ran out of memory. The references' had like inputs, and are left out with their warnings. The first steps were stopped after six on purpose, which the DFT code can call a failure.", "run_times": ["relaxations with a learned potential, and not DFT (75 atoms): 17 s on one shared H100.", "search for poses with the learned potential PET-MAD-S 1.6.0 and D3 (75 atoms): 383 s on 16 vCPUs (Intel Xeon).", "r²SCAN+rVV10 first steps from several poses in the DFT code, 2 runs (75 atoms): 539 to 976 s each on 8 vCPUs (AMD EPYC).", "r²SCAN+rVV10 first steps from several poses in the DFT code (75 atoms): 1,310 s on 16 vCPUs (AMD EPYC).", "r²SCAN+rVV10 forces at displaced structures, for vibrations, in the DFT code (75 atoms): 1,864 s on 8 vCPUs (AMD EPYC).", "r²SCAN+rVV10 single point (75 atoms): 603 s on 16 vCPUs (AMD EPYC).", "r²SCAN+rVV10 single point (75 atoms): 301 s on 8 vCPUs (AMD EPYC).", "run in the DFT code that needed more memory: 485 s on 8 vCPUs (AMD EPYC).", "rev-vdW-DF2 relaxation (75 atoms): 175 s on 8 vCPUs (AMD EPYC).", "rev-vdW-DF2 single point (75 atoms): 90 s on 8 vCPUs (AMD EPYC).", "vdW-DF2 relaxation (75 atoms): 288 s on 8 vCPUs (AMD EPYC).", "vdW-DF2 single point (75 atoms): 111 s on 8 vCPUs (AMD EPYC).", "RPBE relaxation (75 atoms): 202 s on 8 vCPUs (AMD EPYC).", "RPBE single point (75 atoms): 265 s on 8 vCPUs (Intel Xeon)."]}